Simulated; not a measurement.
{"formula": "LaNpN3", "space_group": "Imma", "property": "orbital make-up of the electronic states", "method": {"name": "r²SCAN, with Löwdin's projections of the states", "program": "our DFT code", "known_error": "In our tests on 61 crystals, our DFT code and VASP agreed within 0.05 eV on a centre and 1 point on a share nine times in ten, but another choice of orbitals often changes a share by 10 to 60% of itself, and typically moves a centre by 0.1 eV, or by 0.3 for an early metal's d and 0.7 for a metal's p."}, "notes": ["Our DFT code projects the states on free atoms' orbitals, made orthogonal by Löwdin's method, and our own script averages over energy, so counts and shares are approximate.", "A shell's centre is the mean energy of the middle 80% of its filled states, over all its element's atoms, and its marks are the means around their 10% and 90% points. Its count includes its share of the bonds, so a formally empty shell has one too.", "What a shell has below the lowest energy that is counted, as in the 2s bands of N, O and F, is left out, so its count can be short.", "Energies are from the valence-band top, and states are counted down to −12 eV. A shell may have gaps between its marks, so its centre is a mean and needn't be a level. Weight in a distant band can pull a mark far out, and the centre too.", "In reality the 5f states of Np are much changed by spin–orbit coupling and by correlation, which are left out, so their figures are only a rough guide.", "The shares of the highest filled and the lowest empty state are means over any states that are degenerate with them. Those within 0.3 eV can differ, since a flatter band nearby can outweigh that state.", "The rest of the states lies in shells that aren't named, such as most elements' outer s, or in no orbital, as between the atoms. Most metals' empty p shells aren't projected on, so their neighbours' counts and shares take in part of that weight.", "The d shells of La and Np are wide enough to take in part of the neighbours' states, so their weight in the filled states can be too high.", "The f shell of La is empty in the free atom, so its count is mixed in from other states, and its weight in the filled states depends much on the projection.", "The remaining notes are on the crystal's structure and ground state.", "A partly filled 5f shell has several states in r²SCAN, and a calculation can end in one that is up to 0.1 eV per atom above the lowest, with another gap and another ranking of the magnetic orders.", "The ground state's moments on neptunium are the spins alone, without the orbital moments that spin–orbit coupling brings. The real moments on neptunium, and their order, may be quite different, or they may vanish.", "r²SCAN puts the filled 5f levels of neptunium too high and the empty ones too low, so the real gap may be much wider than r²SCAN's.", "With spin–orbit coupling a gap in r²SCAN is usually too narrow, so it needn't be nearer the real one than the gap without.", "r²SCAN can choose the wrong magnetic order, or give one to a crystal that really has none."], "caution": "The crystal's structure or ground state is in some doubt; see the notes after the results.", "values": {"filled_shells": {"La 5d": {"electrons_per_atom": 1.3, "centre_eV": -2.68, "lower_mark_eV": -6.2, "upper_mark_eV": -1.1}, "La 4f": {"electrons_per_atom": 0.2, "centre_eV": -1.88, "lower_mark_eV": -4.0, "upper_mark_eV": -0.6}, "Np 6d": {"electrons_per_atom": 1.9, "centre_eV": -3.4, "lower_mark_eV": -5.7, "upper_mark_eV": -1.9}, "Np 5f": {"electrons_per_atom": 3.8, "centre_eV": -1.51, "lower_mark_eV": -3.1, "upper_mark_eV": -0.4}, "N 2p": {"electrons_per_atom": 3.7, "centre_eV": -2.38, "lower_mark_eV": -3.9, "upper_mark_eV": -0.8}}, "shares_within_0.3_eV_of_the_valence_band_top_percent": {"N 2p": 64, "Np 5f": 19, "La 5d": 3, "La 4f": 2, "Np 6d": 2, "the rest": 11}, "shares_within_0.3_eV_of_the_conduction_band_bottom_percent": {"Np 5f": 80, "La 5d": 10, "N 2p": 5, "La 4f": 1, "Np 6d": 1, "the rest": 2}, "shares_of_the_highest_filled_state_percent": {"N 2p": 66, "Np 5f": 16, "La 5d": 3, "La 4f": 3, "the rest": 12}, "shares_of_the_lowest_empty_state_percent": {"Np 5f": 78, "La 5d": 15, "N 2p": 4, "La 4f": 1, "the rest": 2}}, "structure": {"cell": {"a": 5.905, "b": 8.388, "c": 5.991}, "sites": [["La", "4e", 0, 0.25, 0.4898], ["Np", "4a", 0, 0, 0], ["N", "4e", 0, 0.25, 0.9077], ["N", "8g", 0.25, 0.0516, 0.25]], "relaxed_in": "r²SCAN", "starting_structure": "a calculated one, made by putting other elements into a structure from the Materials Project or the Crystallography Open Database and relaxing it with the learned potential PET-OMat"}, "ground_state": {"method": "r²SCAN", "program": "our DFT code", "energy_above_hull_meV_per_atom": 8, "magnetic_order": "antiferromagnetic"}, "notes_on_the_results": {"notes": ["The remaining notes are on the crystal's structure and ground state.", "The crystal lies 8 meV per atom above another structure of this formula, one built by analogy with a form of LaUN₃, in space group Pnma."]}, "run_times": {"this_property": ["Our DFT code, r²SCAN single point with density of states (10 atoms, 5×5×5 k-mesh, 12×12×12 k-mesh for the density of states, spin-polarised): 62 s on 16 vCPUs (Intel Xeon)."]}}